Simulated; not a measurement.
{"formula": "SbO2", "space_group": "C2/c", "property": "point defect", "of": {"defect": "Cl on O's site", "site": ["O", "8f", 0.1924, 0.4483, 0.6761]}, "method": {"name": "HSE06 supercell at one k-point, with the atoms held where r²SCAN left them after a search in PBEsol, and corrected for its size", "program": "VASP 6.6.1, with our DFT code for the band gap and the permittivities, and pydefect 0.10.1 for the correction"}, "notes": ["Charges from +1 to −1 were calculated, in a supercell of 72 atoms whose images lie 10.2 Å apart. There, at one mean-value k-point, away from Γ, VASP relaxed eleven defect structures with PBEsol, and then, with r²SCAN, the best at each charge that the defect held. A relaxation stops, often at its first step in the second functional, once it is predicted to gain under 4 meV more in the first or 8 meV in the second, and that gain is counted. One that runs out of steps may have up to 50 meV left. The size correction (after Kumagai and Oba) uses a static permittivity of 12 to 31 by axis. Of two sites it is on the one that is lowest at a charge of +1, by 0.15 eV in PBEsol. Its other charges were started only there, and on another site its levels may differ.", "VASP then ran HSE06 on four of the defect's structures and on the perfect cell, with the atoms held. Those are the states that were stable in r²SCAN or might become so, and the hybrid hasn't tested any other charge. The valence-band top is the perfect cell's highest level, moved by r²SCAN's step from its k-point to the true top, and the gap of 3.5 eV is HSE06's by our DFT code. These values leave out spin–orbit coupling, which hardly changes the ground state's gap.", "Only the nearest neighbours are listed, so longer bonds may be left out.", "The remaining notes are on the crystal's structure and ground state.", "The gap in r²SCAN is typically 20 to 30% too narrow, by our tests."], "caution": "Some of these results are doubtful; see the notes after them.", "structure": {"cell": {"a": 12.127, "b": 4.864, "c": 5.406, "beta": 104.21}, "sites": [["Sb", "4c", 0.25, 0.25, 0], ["Sb", "4e", 0, 0.2124, 0.25], ["O", "8f", 0.0938, 0.0876, 0.9657], ["O", "8f", 0.1924, 0.4483, 0.6761]], "relaxed_in": "r²SCAN", "starting_structure": "a measured one from the Crystallography Open Database"}, "values": {"host_band_gap_eV": 3.51, "stable_charges": null, "transition_levels": [{"charges": "+1/-1", "above_valence_band_eV": null, "below_conduction_band_eV": null}]}, "ground_state": {"method": "r²SCAN", "program": "our DFT code", "energy_above_hull_meV_per_atom": 0, "magnetic_order": "none"}, "notes_on_the_results": {"notes": ["As the Fermi level rises through the gap, the defect's charge seems to go from +1 to −1. (+1/−1) isn't settled: at a charge of 0, the study in r²SCAN, with self-interaction taken out, traps its electron, and the hybrid binds it less than that study does, and by under 0.6 eV if at all, on a structure from that study. Whatever that state's energy, the charges +1 and −1 cross 3.17 eV above the valence-band top and 0.35 eV below the conduction-band bottom, so the donor level is at least that deep. The charge of −1 may not be stable at all, since the state at a charge of 0 may lie lower.", "Counting from the valence-band top, the study from r²SCAN's energies, in the same gap, has (+1/0) at 2.98 eV; (0/−1) unsettled at 3.35 eV. That study's energy at a charge of 0 isn't plain r²SCAN's, whose self-interaction tends to spread a carrier. The trapped electron's energy is taken from its orbital, as calculated in the same structure without that carrier. Not all of that study's levels are settled.", "At a charge of +1, it has 3 Sb at 2.40 to 2.88 Å and 5 O at 2.75 to 2.90 Å, where O had 3 Sb at 1.97 to 3.07 Å and 4 O at 2.67 to 2.82 Å, and lies 0.3 Å off the site. At a charge of −1, it has 2 Sb at 2.33 to 2.57 Å and 3 O at 2.78 to 2.84 Å, where O had 2 Sb at 1.97 Å and 3 O at 2.67 to 2.97 Å, and lies 0.3 Å off the site.", "With self-interaction taken out, the study in r²SCAN traps an electron 0.53 eV from the conduction-band bottom, at a charge of 0. Methods can differ by half an eV or more on such a carrier, even on one structure.", "These further numbers aren't settled. A state at a charge of 0 isn't counted, since a carrier is bound less than in r²SCAN with its self-interaction taken out. If it is counted, then by HSE06's own states, at +1, 0 and −1, the metastable (+1/0) lies 0.16 eV below the conduction-band bottom.", "HSE06 often makes so wide a gap too narrow, by a few tenths of an eV or, in the widest, by over 2 eV, so levels may lie further from one edge or both than is given, and one just inside the true gap may be missed."], "on_the_method": {"known_error": "Twenty donors' levels were 0.13 eV from measured ones on average, but the eight deeper than 0.1 eV were 0.3 off and the worst 1.2."}}, "run_times": {"this_property": ["Our DFT code, r²SCAN single point (12 atoms, 60 k-points): 4 s on 4 vCPUs (AMD EPYC).", "Our DFT code, HSE06 single point with band energies (12 atoms, 60 k-points, bands at 3 k-points): 2.5 min on 16 vCPUs (Intel Xeon).", "Our DFT code, r²SCAN single point with band energies (12 atoms, 120 k-points, bands at 4 k-points): 8 s on 4 vCPUs (AMD EPYC).", "Our DFT code, r²SCAN DFPT Γ-point phonons, permittivity and Born charges with their ground state (12 atoms, 100 k-points, further k-points of its own for the field's response): 26 s on 16 vCPUs (AMD EPYC).", "pydefect, finite-size charge corrections, 19 runs: 1 to 3 s each on 4 vCPUs (AMD EPYC), summing to 40 s.", "Its runs, timed or not, include those on the perfect crystal, and the semilocal search for the defect's structures."]}}